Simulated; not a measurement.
{"formula": "BaCoF4", "space_group": "Cmc2_1", "property": "relaxed structure and ground state", "method": {"name": "revPBE", "program": "dft", "in_general": "The crystal is relaxed with density functional theory in a plane-wave PAW code, using revPBE, a GGA functional, with spin. DFT starts from a learned potential's guess (PET-MAD or PET-OMat) where that lies near the starting structure, and from the starting structure too where the guess goes far. A few collinear magnetic orders are tried wherever a moment survives, and the relaxation keeps the starting symmetry unless such an order lowers it. All this is at 0 K, for perfectly ordered crystals, without zero-point energy, spin–orbit coupling, a Hubbard U or long-range dispersion forces."}, "values": {"volume_Å3_per_atom": 16.3, "density_g_per_cm3": 4.62, "formation_energy_eV_per_atom": -2.72, "band_gap_eV": 0.89, "least_direct_gap_eV": 0.89, "magnetic_order": "antiferromagnetic", "net_spin_moment_μB_per_formula_unit": 0.0, "largest_atomic_spin_moment_μB": 2.53}, "structure": {"cell": {"a": 4.263, "b": 15.26, "c": 6.011}, "sites": [["Ba", "4a", 0, 0.1493, 0], ["Co", "4a", 0, 0.4147, 0.0478], ["F", "4a", 0, 0.0802, 0.5628], ["F", "4a", 0, 0.3015, 0.2367], ["F", "4a", 0, 0.3409, 0.7668], ["F", "4a", 0, 0.4699, 0.3718]], "relaxed_in": "revPBE", "starting_structure": "a measured one from the Crystallography Open Database", "before_relaxation": {"space_group": "Cmc2_1", "cell": {"a": 4.217, "b": 14.657, "c": 5.866}, "sites": [["Ba", "4a", 0, 0.1476, 0], ["Co", "4a", 0, 0.4129, 0.0395], ["F", "4a", 0, 0.0796, 0.5461], ["F", "4a", 0, 0.3004, 0.2392], ["F", "4a", 0, 0.3332, 0.7642], ["F", "4a", 0, 0.4716, 0.3604]]}}, "measured": ["Measured at an unlisted temperature: a = 4.217 Å, b = 14.657 Å and c = 5.866 Å (Kim et al., Journal of the American Chemical Society, 2010; COD 4103704). The relaxed volume is 7.8% larger. In the measured cell, the relaxed fractional coordinates put every atom within 0.12 Å of its measured place."], "notes_on_the_results": {"notes": ["Relaxed BaCoF₄: space group Cmc2_1, 12 atoms in the primitive cell, 16.30 Å³ per atom, 4.62 g/cm³", "Neighbours: Ba has 11 F at 2.67 to 3.54 Å [2 more F at 4.13 Å]. Co has 6 F at 2.03 to 2.14 Å [CoF₆ octahedron, angles 80 to 98°]. F1 has 2 Co at 2.14 Å (174° apart) and 3 Ba (1 at 2.83, 1 at 3.52 and 1 at 3.54 Å). F2 has 1 Co at 2.07 Å and 3 Ba (1 at 2.72 and 2 at 2.76 Å). F3 has 1 Co at 2.03 Å and 3 Ba (2 at 2.67 and 1 at 3.24 Å). F4 has 2 Co at 2.05 and 2.12 Å (144° apart) and 2 Ba at 2.91 Å. The shortest Ba–Co distance is 3.59 Å and Co–Co 3.98 Å.", "Formation energy: −2.720 eV per atom, from bcc Ba (space group Im-3m), ferromagnetic hcp Co (space group P6_3/mmc) and F₂ molecules.", "Magnetism: antiferromagnetic, with no net moment. Spins are opposed in all of the Co–Co pairs at 3.98 Å and in all at 4.26 Å. The spins form alternating (112) layers, 2.4 Å apart. The pairs that F bridges at over 140° are Co–F–Co at 3.98 Å (144°) and 4.26 Å (174°), all opposed. The moments within atomic spheres, whose radii are about 0.4 of each atom's shortest bond and so grow with it, are Co ±2.53, F2 ±0.04, F3 ±0.05 μB.", "This is the lowest state found from nine collinear starts. On the structure relaxed from parallel spins, rougher runs with fewer k-points give the states these energies in meV per Co, by the share of Co–Co pairs that are opposed: this order (all at 3.99 Å, all at 4.26 Å and half at 6.24 Å), −33; half at 3.99 Å, all at 4.26 Å and half at 6.24 Å, −29; none at 3.99 Å, all at 4.26 Å and half at 6.24 Å, −25; all at 3.99 Å, none at 4.26 Å and none at 6.24 Å, −9.3; parallel, 0. With each relaxed and with the full k-points, this state lies 45 meV per Co below parallel spins. The list leaves out further states, from −9.3 up.", "This order strains the crystal by up to 0.3% and shifts atoms by up to 0.01 Å, which is averaged out in the structure above.", "Band gap (revPBE): 0.89 eV, direct. That is in the zone of the magnetic cell, which is twice as large as the crystal's primitive cell and folds its bands."]}, "run_times": {"this_calculation": ["revPBE single point, 14 runs: from 9 s (12 atoms, 72 k-points, light settings) to 39 s (12 atoms, 288 k-points, spin-polarised) on 4 vCPUs, summing to 5.8 min.", "revPBE single point, 2 runs (24 atoms, spin-polarised): 15 s (40 k-points, light settings) and 24 s (100 k-points) on 16 vCPUs (AMD EPYC).", "revPBE relaxation, 2 runs (spin-polarised): 20 s (12 atoms, 135 k-points, 7 steps) and 29 s (24 atoms, 48 k-points, 9 steps) on 16 vCPUs (AMD EPYC).", "revPBE single point with band energies, 2 runs (24 atoms, 100 k-points, spin-polarised): 39 s (bands at 31 k-points) and 63 s (bands at 113 k-points) on 16 vCPUs (AMD EPYC).", "Together these used 74 vCPU-minutes."]}}